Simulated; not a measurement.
{"formula": "K2DyBiSe4", "space_group": "P2/m", "property": "effective masses", "method": {"name": "r²SCAN+rVV10 without spin–orbit coupling or phonons, as the bare bands' conductivity masses, averaged over each edge's carriers at 300 K", "program": "Our DFT code and BoltzTraP2 26.3.1", "known_error": "Without spin–orbit coupling, masses in compounds of Tl, Pb, Bi, Po or At can be far off, and in our tests on two lead chalcogenides were about four times the measured ones or more."}, "notes": ["A carrier's mass is the harmonic mean over directions.", "The distance to the next band is the least at one k-point, among the states within 0.1 eV of the edge.", "Spin–orbit coupling on its heavy atoms can change the masses markedly.", "Real 4f levels, which are left out, can lie within the gap, and then take the place of a band edge.", "Coordinates of k are in the reciprocal axes of the conventional cell.", "The remaining notes are on the crystal's structure and ground state.", "Dy is calculated as trivalent, with its 4f electrons held in the core, so their moment and levels are left out. Its PAW file is pslibrary's, regenerated with an added f projector that was set by agreement with VASP.", "Without spin–orbit coupling, the gap in r²SCAN+rVV10 of a compound of Pb, Bi or Po can be far wider than the real one, as it is in PbTe and Bi₂Te₃.", "With spin–orbit coupling a gap in r²SCAN+rVV10 is usually too narrow, so it needn't be nearer the real one than the gap without.", "The ground state's values with spin–orbit coupling are our DFT code's without it, plus the changes that VASP finds in r²SCAN, since our DFT code can't add it with our PAW files that hold 4f electrons in the core."], "caution": "The crystal's structure or ground state is in some doubt; see the notes after the results.", "structure": {"cell": {"a": 7.335, "b": 4.208, "c": 7.942, "beta": 107.69}, "sites": [["K", "1a", 0, 0, 0], ["K", "1e", 0.5, 0.5, 0], ["Dy", "1f", 0, 0.5, 0.5], ["Bi", "1g", 0.5, 0, 0.5], ["Se", "2m", 0.2298, 0, 0.7089], ["Se", "2n", 0.2552, 0.5, 0.287]], "relaxed_in": "r²SCAN+rVV10", "starting_structure": "a calculated one from the Alexandria database"}, "values": {"electron_mass_mₑ": 0.38, "electron_masses_by_direction_mₑ": {"along b": 0.2, "at 6° from a": 0.42, "at 6° from the normal to the ab plane": 1.8}, "electron_density_of_states_mass_mₑ": 0.53, "effective_density_of_conduction_states_at_300_K_per_cm3": 9.8e+18, "conduction_bottom_at": "zone-boundary point k = (0, 0, 0.5)", "distance_to_the_next_conduction_band_eV": 0.52, "hole_mass_mₑ": 1.2, "hole_masses_by_direction_mₑ": {"at 2° from a": 0.5, "along b": 2.2, "at 2° from the normal to the ab plane": 7.8}, "hole_density_of_states_mass_mₑ": 2.4, "effective_density_of_valence_states_at_300_K_per_cm3": 9.2e+19, "valence_top_at": "zone-boundary point k = (0.5, 0, 0)", "distance_to_the_next_valence_band_eV": 0.26}, "ground_state": {"method": "r²SCAN+rVV10", "program": "our DFT code", "energy_above_hull_meV_per_atom": 1, "magnetic_order_without_4f_moments": "none"}, "notes_on_the_results": {"notes": ["The remaining notes are on the crystal's structure and ground state.", "The ground state's band edges weren't searched for again with spin–orbit coupling, so its gap with that may be too wide."]}, "run_times": {"this_property": ["Our DFT code, r²SCAN+rVV10 single point with band energies (8 atoms, 36 k-points, bands at 72 k-points): 30 s on 4 vCPUs (Intel Xeon).", "Our DFT code, r²SCAN+rVV10 single point with band energies, 4 runs (8 atoms, 36 k-points): from 9 s (bands at 260 k-points) to 20 s (bands at 278 k-points) on 16 vCPUs (Intel Xeon), summing to 59 s.", "BoltzTraP2, band interpolation and Boltzmann transport (8 atoms, 5 bands, 570 irreducible k-points): 6 s on 4 vCPUs (AMD EPYC).", "Together these used 18 vCPU-minutes."]}}